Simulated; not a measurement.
{"formula": "BeZnGe2As4", "space_group": "I-42m", "property": "point defect", "of": {"defect": "As vacancy"}, "method": {"name": "r²SCAN supercell at one k-point, searched from several starting structures in PBEsol, corrected for its size, and set against HSE06's band edges", "program": "VASP 6.6.1, with our DFT code for the band edges and the permittivity, and pydefect 0.10.1 for the correction", "known_error": "Seven anion vacancies' levels were 0.6 eV from measured ones on average; formation energies were 0.5 eV off for Schottky and Frenkel pairs, nearly all in halides, and a like calculation of neutral oxygen vacancies was 0.8 eV off; those tests had no host whose gap r²SCAN closes."}, "caution": "Some of these results are doubtful; see the notes after them.", "values": {"host_band_gap_eV": 0.46, "stable_charges": [0], "further_charges_may_be_stable": true, "transition_levels": [], "formation_energy_with_fermi_level_at_valence_band_top_eV": {"0": 1.95, "-1": 2.67}, "formation_energy_with_fermi_level_in_mid_gap_eV": 1.95, "growth_for_these_energies": {"favours_the_defect": "most", "chemical_potentials_from_elements_at_0_K_eV": {"As": -0.41}, "in_equilibrium_with": ["the phases into which the crystal would decompose, in its place", "elemental Ge", "solid ZnGeAs₂ from the Materials Project", "solid Zn₃As₂ from the Materials Project"]}, "opposite_growth": {"chemical_potentials_from_elements_at_0_K_eV": {"As": 0.0}, "in_equilibrium_with": ["the phases into which the crystal would decompose, in its place", "elemental As"], "adds_to_formation_energy_eV": 0.41}, "unpaired_electrons": {"0": 1}}, "structure": {"cell": {"a": 5.536, "c": 10.987}, "sites": [["Be", "2a", 0, 0, 0], ["Zn", "2b", 0, 0, 0.5], ["Ge", "4d", 0, 0.5, 0.25], ["As", "8i", 0.2367, 0.2367, 0.1157]], "relaxed_in": "r²SCAN", "starting_structure": "a calculated one from the Alexandria database"}, "ground_state": {"method": "r²SCAN", "program": "our DFT code", "energy_above_hull_meV_per_atom": 15, "magnetic_order": "none"}, "notes_on_the_results": {"notes": ["Charges from +3 to −1 were calculated, in a supercell of 48 atoms whose images lie 10.3 Å apart. There, at one mean-value k-point, away from Γ, VASP relaxed eleven defect structures with PBEsol, and then, with r²SCAN, the best at each charge that the defect held. A relaxation stops, often at its first step in the second functional, once it is predicted to gain under 4 meV more in the first or 8 meV in the second, and that gain is counted. One that runs out of steps may have up to 50 meV left. The size correction (after Kumagai and Oba) uses a static permittivity of 12.9 to 13.2 by axis, from our DFT code's perturbation theory with r²SCAN. That functional gives this crystal a direct gap of only 0.35 eV, so the permittivity is a rough one, from a coarse k-mesh that avoids the points of high symmetry.", "Aligned by the mean electrostatic potential, HSE06's valence-band top lies 0.20 eV below r²SCAN's, and its conduction-band bottom 0.17 eV above r²SCAN's, whose gap is 0.09 eV with the supercell's settings. Unless it is said below, a deep level stays put while those edges move, so its depth changes by that edge's shift.", "The defect is neutral at every Fermi level, with no level in the gap. No negative state was found to be stable in the gap (though the crossing (0/−1) lies only 0.26 eV inside the conduction band). It isn't clear whether one of its orbitals shifts with a band edge from r²SCAN to HSE06, which leaves its donor level (between 0.08 and 0.46 eV below the conduction-band bottom) unsettled.", "At a charge of 0, with one unpaired electron and 58% of the atoms' spin on two Ge and three As, its nearest Be (at first 2.25 Å away) moves about 0.35 Å outwards, its nearest Zn (at first 2.42 Å away) moves about 0.2 Å outwards, and its 2 nearest Ge (at first 2.45 Å away) move about 0.3 Å inwards.", "These energies put the crystal 15 meV per atom above its competing phases of other formulas, which is within the functional's error, so it is taken as level with them, which narrows the chemical potentials' range or fixes them.", "The charge +1 would be stable if its energy weren't taken to move with the valence-band top from r²SCAN to HSE06. In our runs HSE06 gave about two thirds of such defects a positive charge, so any level near that band may be wrong, and +1 may be stable.", "These numbers aren't settled, and are only for information. With the Fermi level at the valence-band top, the formation energy came out at 1.96 eV at a charge of +1.", "In our runs such a defect very seldom keeps an odd electron at every Fermi level, so another stable charge and its level may well have been missed.", "The remaining notes are on the crystal's structure and ground state.", "In r²SCAN, a gap as narrow as this crystal's is often half the real one, or less."]}, "run_times": {"this_property": ["Our DFT code, r²SCAN single point, 2 runs (8 atoms): 6 s (75 k-points) and 9 s (245 k-points) on 4 vCPUs (AMD EPYC).", "Our DFT code, r²SCAN single point with band energies, 4 runs (8 atoms, 147 k-points): from 8 s (bands at 7 k-points) to 17 s (bands at 90 k-points) on 4 vCPUs (AMD EPYC), summing to 41 s.", "Our DFT code, HSE06 single point with band energies, 2 runs (8 atoms, 5×5×5 k-mesh, bands at 3 k-points): 78 to 80 s each on 16 vCPUs (AMD EPYC).", "Our DFT code, r²SCAN DFPT permittivity and Born charges with their ground state (8 atoms, 75 k-points): 11 min on 4 vCPUs (AMD EPYC).", "Our DFT code, r²SCAN DFPT Γ-point phonons with their ground state (8 atoms, 75 k-points): 7.8 min on 16 vCPUs (AMD EPYC).", "pydefect, finite-size charge corrections, 11 runs: 2 to 3 s each on 4 vCPUs, summing to 23 s.", "Its runs, timed or not, include those on the perfect crystal, and any on an element, but not those behind its hull of competing phases."]}}